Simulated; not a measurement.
{"formula": "Y2HfCu4Ge4", "space_group": "Immm", "property": "electric field gradients and quadrupole couplings", "method": {"name": "r²SCAN", "program": "dft", "known_error": "In our tests on 74 crystals, 83 quadrupole couplings of various elements lay typically 10% from the measured ones, and within 25% four times in five, though small ones can be far off."}, "notes": ["The gradients are for atoms at rest. Vzz is the tensor's principal value of largest size. A coupling is the size of eQVzz/h, for the isotope's tabulated quadrupole moment Q (Stone, IAEA, INDC(NDS)-0833, 2021). A site's number counts its element's sites in the structure's order.", "Spin–orbit coupling is left out, which can move the gradients at and beside Hf. In our tests it moved some heavy elements' by next to nothing, and Bi's in Bi₂Se₃ by over half."], "caution": "Some of these results are doubtful; see the notes after them.", "structure": {"cell": {"a": 4.159, "b": 6.495, "c": 13.62}, "sites": [["Y", "4i", 0, 0, 0.3707], ["Hf", "2b", 0, 0.5, 0.5], ["Cu", "8l", 0, 0.1896, 0.17], ["Ge", "4g", 0, 0.2947, 0], ["Ge", "4j", 0.5, 0, 0.2122]], "relaxed_in": "r²SCAN", "starting_structure": "a calculated one, made by putting other elements into a structure from the Materials Project or the Crystallography Open Database and relaxing it with the learned potential PET-OMat"}, "values": {"sites": {"Y": {"Vzz_1e21_V_per_m2": 2.27, "asymmetry": 0.33}, "Hf": {"Vzz_1e21_V_per_m2": -8.31, "asymmetry": 0.74, "isotope": "177Hf", "quadrupole_coupling_size_MHz": 677, "highest_NQR_line_MHz": 137}, "Cu": {"Vzz_1e21_V_per_m2": -2.2, "asymmetry": 0.26, "Vzz_axis": "at 61° to its shortest bond (to Ge)", "isotope": "63Cu", "quadrupole_coupling_size_MHz": 11.7, "highest_NQR_line_MHz": 5.93}, "Ge1": {"Vzz_1e21_V_per_m2": 8.89, "asymmetry": 0.2, "isotope": "73Ge", "quadrupole_coupling_size_MHz": 42.1, "highest_NQR_line_MHz": 7.0}, "Ge2": {"Vzz_1e21_V_per_m2": 6.67, "asymmetry": 0.43, "isotope": "73Ge", "quadrupole_coupling_size_MHz": 31.6, "highest_NQR_line_MHz": 5.19}}}, "ground_state": {"method": "r²SCAN", "program": "dft", "energy_above_hull_meV_per_atom": 34, "magnetic_order": "none"}, "notes_on_the_results": {"notes": ["By Löwdin's projections, Cu's d orbitals hold 9.71 electrons, and dxy + dx²−y² − (dxz + dyz)/2 − dz² is +0.01, with z along the axis of Vzz. These counts move charge from anions to cations, so they compare only between sites with like neighbours, and to about 0.03 electron. A positive imbalance makes Vzz more positive, but uneven p orbitals, which aren't counted, often outweigh it.", "At Y, Hf, Ge1 and Ge2, a coarser mesh of k-points may change the gradient by up to a quarter, or by 0.04 × 10²¹ V/m² where it is small."]}, "run_times": {"this_property": ["r²SCAN single point with electric field gradients (11 atoms, 1,080 k-points): 20 s on 16 vCPUs (AMD EPYC).", "r²SCAN single point with electric field gradients (11 atoms, 480 k-points): 44 s on 4 vCPUs (Intel Xeon).", "r²SCAN single point (11 atoms, 480 k-points): 45 s on 4 vCPUs (AMD EPYC).", "Together these used 11 vCPU-minutes."]}}